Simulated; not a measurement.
{"formula": "AgCd3Hf3F20", "space_group": "P6_3/m", "property": "band gap and magnetic moments under pressure", "method": {"name": "r²SCAN, from cells of slightly less and more volume with the shape and atoms relaxed, at 0 K", "program": "dft", "known_error": "In our tests of r²SCAN on nine mostly stiff crystals without moments, the gap's dE/d ln V was on average 1.0 eV from the measured one and its dE/dP 7 meV per GPa, though a soft crystal's error per GPa can be many times that, and those tests say nothing of a magnet's slopes."}, "notes": ["The values leave out spin–orbit coupling.", "The remaining notes are on the crystal's structure and ground state.", "r²SCAN can choose the wrong magnetic order, or give one to a crystal that really has none."], "caution": "Some of these results are doubtful; see the notes after them.", "values": {"gap_slope_with_pressure_meV_per_GPa": 6.4, "gap_slope_with_log_volume_eV": -0.6, "least_direct_gap_slope_with_log_volume_eV": -0.55, "log_moment_slope_with_log_volume": null, "hydrostatic_bulk_modulus_GPa": 93.4}, "structure": {"cell": {"a": 10.542, "c": 8.369}, "sites": [["Ag", "2a", 0, 0, 0.25], ["Cd", "6h", 0.1636, 0.4335, 0.25], ["Hf", "6h", 0.4154, 0.2778, 0.25], ["F", "2b", 0, 0, 0], ["F", "2c", "1/3", "2/3", 0.25], ["F", "6h", 0.0346, 0.7997, 0.25], ["F", "6h", 0.0592, 0.5859, 0.25], ["F", "6h", 0.2806, 0.0559, 0.25], ["F", "6h", 0.5504, 0.1843, 0.25], ["F", "12i", 0.1445, 0.4248, 0.5126]], "relaxed_in": "r²SCAN", "starting_structure": "a measured one from the Crystallography Open Database"}, "ground_state": {"method": "r²SCAN", "program": "dft", "energy_above_hull_meV_per_atom": 4, "band_gap_eV": 0.95, "magnetic_order": "antiferromagnetic"}, "notes_on_the_results": {"notes": ["With 2% less and more volume (steps of 0.02 in ln V), and the shape and atoms relaxed, in the same magnetic order, the pressure changes by +1.97 and −1.77 GPa, which is a bulk modulus of 93.4 GPa. Each 1% of volume changes a by 0.34% and c by 0.33%.", "The r²SCAN gap changes by +11 meV when squeezed and by −13 meV when stretched, so dE/d ln V is −0.60 eV and dE/dP is 6.4 meV per GPa.", "The least direct gap changes by +10 meV when squeezed and by −12 meV when stretched, so its dE/d ln V is −0.55 eV and its dE/dP is 5.8 meV per GPa.", "The moments are too weak for a slope, at 0.022 μB per atom. From the squeezed cell to the stretched one, the integral of the spin density's size is 0.022, 0.022 and 0.022 μB per atom.", "Its elastic constants didn't settle whether the structure is mechanically stable, and these results are for it with its symmetry kept.", "A slope of under 1 eV in the volume is within the method's error, so even its sign is unsure.", "The remaining notes are on the crystal's structure and ground state.", "Without a U, the gap in r²SCAN of a compound with moments on an open d shell can be several times too narrow."]}, "run_times": {"this_property": ["r²SCAN relaxation in a fixed cell, 5 runs (54 atoms, 80 k-points, spin-polarised): from 2.5 min (2 steps) to 6.0 min (5 steps) on 16 vCPUs (Intel Xeon), summing to 19 min.", "r²SCAN single point with band energies, 3 runs (54 atoms, 80 k-points, spin-polarised): from 2.2 min (bands at 24 k-points) to 3.1 min (bands at 23 k-points) on 16 vCPUs (Intel Xeon), summing to 8.1 min.", "Together these used 7.3 vCPU-hours."]}}